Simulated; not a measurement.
{"formula": "LaYAuSi3", "space_group": "Fmmm", "property": "optical response and colour of a metal", "method": {"name": "r²SCAN", "program": "dft", "known_error": "In our tests on 21 metals, its reflectance near 633 nm missed the measured one by 4 percentage points in the median, but by 19 to 28 in copper, TiN and AuAl₂, and in an earlier test by 38 in VN."}, "notes": ["The spectrum is that of independent particles, without local fields or spin–orbit coupling. The free electrons' damping isn't calculated, but taken as 0.1 eV. The transitions between bands are smeared by 0.1 eV, and their lifetimes, which would smooth peaks and dips, are left out.", "A reflectance is a flat surface's at normal incidence, and the colour is that of its mirror reflection in daylight. They and ε are means over polarisations. The film is free-standing and has that mean ε, and the sunlight is AM1.5G. The sphere is far smaller than the wavelength, and a value for a range is a mean over photon energy. The dip is the lowest clear local minimum from 390 to 750 nm, and its place is only rough.", "r²SCAN misplaces the f levels of La, so the transitions from or to them are unreliable.", "The lowest plasmon is taken as the first energy at which ε₁ rises through zero with an ε₂ under 2, or under 5 if that zero is sharp. The strongest peak of energy loss can lie far higher. Over 8 eV ε₁ often grazes zero, so the plasmon can be many eV wide, and another zero could have counted. Its energy hasn't been tested against measurement."], "structure": {"cell": {"a": 8.282, "b": 8.627, "c": 14.253}, "sites": [["La", "8f", 0.25, 0.25, 0.25], ["Y", "8h", 0, 0.2416, 0], ["Au", "8i", 0, 0, 0.3373], ["Si", "8i", 0, 0, 0.1634], ["Si", "16n", 0.2455, 0, 0.0811]], "relaxed_in": "r²SCAN", "starting_structure": "a calculated one from the Open Quantum Materials Database"}, "values": {"unscreened_plasma_energy_of_free_electrons_eV": 2.82, "least_unscreened_plasma_energy_over_polarisations_eV": 2.51, "polarisation_of_plasmon_and_onset": "along a", "lowest_plasmon_eV": 14.5, "interband_onset_eV": null, "reflectance_percent": {"450 nm": 45, "550 nm": 48, "633 nm": 53, "650 nm": 53}, "permittivity_at_633_nm": {"ε1": 6.2, "ε2": 22}, "dip_in_reflectance": {"wavelength_nm": 420, "reflectance_percent": 45}, "interband_ε2": {"0.5 eV": 42, "0.75 eV": 16, "1 eV": 19, "1.25 eV": 23, "1.5 eV": 21, "2 eV": 22, "3 eV": 14, "5 eV": 7.6}, "colour_CIELAB": {"L*": 75, "a*": 3, "b*": 4, "C*": 5}, "sunlight_absorbed_by_an_opaque_piece_percent": 49, "daylight_through_a_10_nm_film_percent": 25, "width_of_hyperbolic_range_eV": 0.0, "absorption_of_a_small_sphere_in_water_um2_per_um3": {"400 to 700 nm": 14, "700 to 1350 nm": 4.9}, "mean_interband_ε2_from_800_to_2500_nm": 21}, "ground_state": {"method": "r²SCAN", "program": "dft", "energy_above_hull_meV_per_atom": 23, "magnetic_order": "none"}, "notes_on_the_results": {"notes": ["The free electrons' plasma energy is 2.82 eV (3.1 along a, 2.9 along b and 2.5 along c). The plasmon is given for light polarised along a, where the crystal conducts best. That polarisation's ε₁ first rises through zero at 0.82 eV, but with an ε₂ of 18 that is too damped to count as a plasmon. The lowest zero that is sharp, or has little loss, is the plasmon at 14.50 eV.", "Up to 8 eV, the mean ε₂ of the transitions between bands has a local peak of 23 at 1.2 eV. For light polarised along a, the ε₂ of the transitions between bands is already over 1 at 0.3 eV, the lowest energy that is looked at, so no onset is given. A clear window, in which it stays under 1 just above the plasmon, is looked for only where the plasmon lies under 5 eV.", "At 633 nm, by axis, ε is 9.6 + 30i along a, −3.0 + 12i along b and 12 + 22i along c. Depending on the polarisation, it reflects 57% along a, 51% along b and 51% along c, a contrast of 6 points.", "The absorption of a small sphere of it in water has no strong, clear peak between 0.5 and 5 eV, but rises to 63 μm² per μm³ by 5 eV. The sphere's plasmon needs ε₁ near −3.5 and a small ε₂.", "From 3.49 eV to 4.62 eV, ε₁ is negative for one polarisation and positive for another, and that is the widest of several such stretches. But to count as hyperbolic it has to be larger in size than ε₂ in both, and no such range is 0.05 eV wide. Within that stretch it comes nearest at 3.92 eV, where ε is −4.6 + 14i along a, 2.1 + 9.8i along b and −6.6 + 14i along c."]}, "run_times": {"this_property": ["r²SCAN single point with independent-particle optics (12 atoms, 243 k-points, 161 bands, k·p interpolation between the k-points): 2.5 min on 4 vCPUs (Intel Xeon)."]}}